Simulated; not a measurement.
{"material": "amorphous SiO₂/largely crystalline HfO₂ with an oxide layer of 50% U and 50% Zr", "family": "dipole layers between amorphous silica and largely crystalline hafnia", "design": {"dopant": "U", "codopant": "Zr", "share": 50}, "added_cations_1e14_per_cm2": {"U": 3.63, "Zr": 3.63}, "method": "Learned potentials made this structure. NEP89 quenched the two films, and PET-MAD relaxed them, and then, with every mass set to 25 u, melted the middle of the stack at 5000 K, held it at 3200 K for 4.5 ps, cooled it to 1400 K in 9 ps and then to 100 K, and relaxed it. r²SCAN at 500 eV (PAW, Γ point, dipole correction) then relaxed it for up to 12 steps, towards 0.12 eV/Å. Atoms tagged 0 stayed where the potentials put them, and those tagged 2 moved as one body. The undoped stacks' and crystalline oxides' values were calculated beforehand in the DFT code, with the same PAW files. A threshold shift is the vacuum step of a blank, which is the same stack with a layer of HfO₂, less this stack's.", "check_against_measurements": "This method missed its check: for six elements, differences between mean shifts were 0.32 V off, where 0.25 was allowed and predicting no change gives 0.44. That supports a large change's direction, and not its size. The other quantities are unchecked. No measured shift was compared for U. No measured shift was compared for Zr.", "limits": "There is no silicon channel, gate metal or fixed charge, and the layer was put at the interface by hand. The potentials have no explicit long-range electrostatics. PET-MAD's energies favour large dipoles more than r²SCAN's do, so it probably exaggerates differences between layers. The slab's free faces can set its gap. The melt's height is fixed by an assumed volume for each oxide, which the added thickness mostly repeats.", "note": "This is one small glass. Its step scatters from glass to glass by 0.6 to 1.2 V, depending on the layer, so only the mean of many is a prediction. A state's shares are as the DFT code divides it among the atoms, and another division would give other shares.", "zero_of_the_shifts": "The blank only adds HfO₂ to HfO₂, which should shift nothing, yet its vacuum step lies 0.26 ± 0.05 V from that of the stack with no layer, for an unknown cause. So the zero of these shifts is unsure by about that much, and those from the blank were mostly more negative than the measured ones. This layer's mean shift is negative from the blank and positive from the stack with no layer, so the calculation doesn't show which way it moves a threshold.", "threshold_shift_of_all_cells_V": {"mean": -0.184, "standard_error": 0.067, "cells": 123, "mean_from_the_stack_with_no_layer": 0.084}, "r2SCAN": {"vacuum_step_hafnia_less_silica_eV": -1.347, "slab_gap_eV": 1.702, "highest_filled_state_shares": {"O": 0.85, "Si": 0.0, "Hf": 0.03, "Zr": 0.0, "U": 0.11}, "lowest_empty_state_shares": {"O": 0.09, "Si": 0.0, "Hf": 0.0, "Zr": 0.0, "U": 0.9}, "threshold_shift_V": 0.379, "largest_force_left_eV_per_angstrom": 0.071, "dopants": {"U": {"effective_coordination_number": 4.27, "oxygen_bond_angstrom": 1.982, "share_of_its_oxygens_on_Si": 0.18, "share_of_its_oxygens_on_Hf": 0.47}, "Zr": {"effective_coordination_number": 4.54, "oxygen_bond_angstrom": 2.029, "share_of_its_oxygens_on_Si": 0.35, "share_of_its_oxygens_on_Hf": 0.47}}, "Si_O_Si_bridges": 43, "oxygens_on_one_Si": 10, "O_O_bonds": 0}, "structure_from_the_learned_potentials": {"cell_angstrom": [10.5, 10.5, 30.0], "elements": "O O O Si O O Si O O Si Si Si O O Si Si O Si O Si O Si Si Si O O Si O Si O O O Si Si O O Si O O Si O O Si O O O O O O O O O O Si O Si Si O O Si O O O O O O O O Si O O O O Hf Hf O O O O O O O O Hf Hf O O Hf O O O Hf O O O O Hf Hf O O O O Hf O Hf O O O Hf O Hf Hf O O O O O Hf Hf Hf O O O Hf Hf O O Hf O Hf O O O Hf O Hf O O O O Hf O Hf O O Zr U U U O O O O O O O O Zr O Zr Zr O O O O O O U O O O O", "tags": "0110111100111100010000100000110111010111101111010000110011100111100010102121122122212112121111111122221112222122121112211221221112222211211222111111111111111111111111111111", "positions_angstrom": [[9.99, 1.163, 5.37], [6.839, 1.372, 10.666], [4.889, 10.345, 10.132], [6.334, 0.602, 7.16], [10.174, 8.266, 9.321], [4.495, 6.622, 13.246], [9.138, 3.369, 11.262], [6.789, 9.55, 17.169], [8.33, 4.993, 7.863], [7.31, 4.896, 9.127], [0.034, 1.744, 9.254], [4.282, 8.885, 9.787], [8.194, 9.464, 10.678], [10.37, 2.963, 10.292], [10.016, 8.405, 7.751], [2.273, 7.023, 6.98], [2.165, 5.665, 6.082], [5.168, 7.948, 12.559], [5.89, 4.426, 8.446], [10.462, 2.546, 6.16], [2.137, 4.033, 8.152], [7.879, 7.685, 5.937], [3.576, 3.611, 11.364], [8.198, 4.75, 6.246], [9.816, 9.944, 7.25], [5.176, 10.099, 6.608], [4.969, 8.501, 6.83], [7.59, 0.715, 6.142], [5.263, 1.148, 11.007], [7.218, 6.238, 10.002], [8.616, 7.689, 7.375], [6.752, 7.748, 12.522], [0.987, 4.9, 11.818], [9.663, 8.732, 10.785], [2.608, 6.528, 8.505], [7.898, 3.866, 10.32], [9.007, 10.452, 5.925], [1.992, 3.574, 11.804], [3.646, 4.782, 10.232], [7.774, 0.313, 9.886], [2.433, 0.352, 12.03], [3.49, 7.952, 6.386], [4.9, 0.226, 13.932], [9.519, 7.49, 11.768], [9.181, 0.951, 9.527], [4.211, 2.312, 10.618], [8.546, 9.016, 5.173], [9.811, 4.732, 11.938], [6.987, 0.029, 8.525], [0.841, 7.789, 7.03], [8.214, 6.169, 5.403], [1.482, 3.083, 5.799], [4.594, 7.941, 11.051], [2.001, 0.473, 13.629], [6.249, 7.796, 6.092], [5.566, 3.624, 7.048], [2.378, 5.177, 9.315], [8.904, 7.886, 14.952], [1.372, 0.916, 9.588], [2.477, 4.132, 6.567], [10.492, 2.224, 7.742], [8.9, 2.431, 12.56], [3.42, 0.686, 14.406], [2.662, 9.191, 9.844], [0.345, 9.706, 11.274], [5.664, 2.043, 7.36], [4.088, 3.887, 6.419], [4.992, 8.235, 8.419], [1.742, 10.264, 10.681], [6.736, 4.058, 5.999], [1.162, 5.525, 10.329], [9.41, 3.754, 5.816], [3.63, 0.367, 22.813], [9.085, 0.448, 20.725], [2.217, 5.624, 23.298], [1.094, 9.52, 17.194], [2.533, 9.102, 21.122], [8.838, 2.125, 24.777], [8.84, 9.121, 24.778], [2.426, 5.594, 21.084], [1.102, 0.374, 23.012], [6.353, 3.875, 23.013], [0.78, 9.125, 24.824], [6.68, 5.366, 19.18], [10.134, 0.373, 24.405], [9.156, 0.352, 15.352], [2.89, 7.397, 18.976], [2.218, 9.124, 23.298], [2.647, 3.725, 19.069], [8.839, 5.625, 24.78], [10.261, 2.201, 20.816], [8.993, 3.816, 20.732], [7.723, 2.082, 21.19], [7.954, 0.563, 18.994], [5.327, 3.681, 19.212], [6.32, 6.687, 15.549], [3.84, 7.327, 20.739], [6.424, 2.015, 19.561], [8.882, 7.368, 22.82], [3.588, 9.122, 24.771], [8.882, 0.369, 22.822], [0.78, 2.125, 24.826], [1.485, 9.053, 19.023], [5.103, 8.868, 20.667], [9.68, 4.035, 17.373], [6.354, 0.376, 23.012], [3.629, 3.871, 22.814], [1.101, 3.874, 23.01], [4.882, 7.374, 24.399], [7.651, 5.366, 20.963], [7.47, 9.125, 23.305], [2.216, 2.125, 23.297], [7.808, 9.354, 21.032], [6.028, 2.124, 24.826], [4.971, 2.075, 21.026], [10.284, 4.623, 19.497], [6.096, 1.966, 17.447], [4.881, 0.373, 24.398], [10.134, 3.873, 24.404], [1.26, 1.881, 19.442], [2.471, 2.144, 21.174], [1.103, 7.373, 23.012], [6.355, 7.375, 23.014], [3.85, 3.833, 20.715], [4.882, 3.874, 24.399], [6.028, 5.623, 24.827], [5.648, 3.6, 15.37], [6.675, 9.249, 19.375], [4.465, 3.898, 12.665], [7.468, 2.125, 23.304], [3.587, 2.122, 24.768], [3.589, 5.625, 24.769], [0.782, 5.623, 24.824], [10.134, 7.373, 24.404], [2.664, 0.417, 19.151], [0.116, 8.928, 15.59], [3.631, 7.37, 22.813], [7.907, 3.52, 19.027], [0.242, 10.462, 19.814], [8.879, 3.872, 22.822], [7.469, 5.625, 23.306], [6.028, 9.126, 24.826], [3.902, 0.268, 20.712], [1.089, 7.235, 15.567], [8.174, 5.504, 17.515], [7.927, 6.337, 11.87], [7.747, 7.462, 16.549], [4.164, 3.677, 17.166], [7.474, 0.867, 16.534], [5.278, 1.004, 12.587], [1.358, 5.698, 13.142], [3.239, 2.211, 16.843], [6.091, 0.54, 14.974], [0.087, 2.372, 17.931], [8.393, 2.661, 16.131], [3.344, 4.846, 15.363], [9.139, 8.344, 17.414], [9.7, 2.254, 14.41], [5.034, 5.279, 17.453], [1.366, 5.854, 19.166], [1.392, 5.422, 15.134], [0.956, 5.132, 17.268], [1.014, 1.74, 13.937], [4.771, 9.158, 13.529], [4.996, 5.704, 20.504], [7.087, 5.07, 13.224], [1.188, 9.689, 14.132], [5.282, 5.055, 14.199], [5.386, 0.302, 19.292], [10.296, 4.037, 15.262], [0.345, 7.462, 19.416], [6.662, 7.346, 18.697]]}, "structure_after_r2SCAN": {"cell_angstrom": [10.5, 10.5, 30.0], "elements": "O O O Si O O Si O O Si Si Si O O Si Si O Si O Si O Si Si Si O O Si O Si O O O Si Si O O Si O O Si O O Si O O O O O O O O O O Si O Si Si O O Si O O O O O O O O Si O O O O Hf Hf O O O O O O O O Hf Hf O O Hf O O O Hf O O O O Hf Hf O O O O Hf O Hf O O O Hf O Hf Hf O O O O O Hf Hf Hf O O O Hf Hf O O Hf O Hf O O O Hf O Hf O O O O Hf O Hf O O Zr U U U O O O O O O O O Zr O Zr Zr O O O O O O U O O O O", "tags": "0110111100111100010000100000110111010111101111010000110011100111100010102121122122212112121111111122221112222122121112211221221112222211211222111111111111111111111111111111", "positions_angstrom": [[9.99, 1.163, 5.37], [6.876, 1.319, 10.697], [4.978, 10.191, 10.274], [6.334, 0.602, 7.16], [10.184, 8.232, 9.316], [4.453, 6.479, 13.246], [9.098, 3.302, 11.245], [6.807, 9.195, 17.069], [8.33, 4.993, 7.863], [7.31, 4.896, 9.127], [0.027, 1.706, 9.24], [4.284, 8.808, 9.803], [8.193, 9.406, 10.678], [10.314, 2.942, 10.249], [10.016, 8.405, 7.751], [2.273, 7.023, 6.98], [2.165, 5.665, 6.082], [5.12, 7.782, 12.5], [5.89, 4.426, 8.446], [10.462, 2.546, 6.16], [2.137, 4.033, 8.152], [7.879, 7.685, 5.937], [3.56, 3.485, 11.284], [8.198, 4.75, 6.246], [9.816, 9.944, 7.25], [5.176, 10.099, 6.608], [4.969, 8.501, 6.83], [7.59, 0.715, 6.142], [5.306, 1.066, 11.048], [7.243, 6.245, 9.991], [8.616, 7.689, 7.375], [6.709, 7.607, 12.477], [0.983, 4.74, 11.765], [9.662, 8.677, 10.779], [2.608, 6.528, 8.505], [7.86, 3.863, 10.337], [9.007, 10.452, 5.925], [1.967, 3.4, 11.665], [3.651, 4.709, 10.213], [7.786, 0.258, 9.887], [2.464, 0.24, 12.021], [3.49, 7.952, 6.386], [4.903, 0.076, 13.896], [9.525, 7.426, 11.758], [9.198, 0.878, 9.517], [4.246, 2.194, 10.573], [8.546, 9.016, 5.173], [9.803, 4.636, 11.935], [6.987, 0.029, 8.525], [0.841, 7.789, 7.03], [8.214, 6.169, 5.403], [1.482, 3.083, 5.799], [4.515, 7.756, 11.002], [2.022, 0.288, 13.612], [6.249, 7.796, 6.092], [5.566, 3.624, 7.048], [2.39, 5.166, 9.308], [8.92, 7.497, 14.86], [1.369, 0.9, 9.605], [2.477, 4.132, 6.567], [10.492, 2.224, 7.742], [8.892, 2.313, 12.51], [3.43, 0.507, 14.406], [2.683, 9.186, 9.803], [0.344, 9.66, 11.264], [5.664, 2.043, 7.36], [4.088, 3.887, 6.419], [4.992, 8.235, 8.419], [1.742, 10.216, 10.662], [6.736, 4.058, 5.999], [1.166, 5.469, 10.33], [9.41, 3.754, 5.816], [3.703, -0.022, 22.713], [9.157, 0.074, 20.626], [2.291, 5.235, 23.198], [1.143, 9.204, 17.097], [2.592, 8.73, 21.013], [8.912, 1.736, 24.678], [8.914, 8.732, 24.679], [2.49, 5.219, 20.987], [1.176, -0.015, 22.913], [6.427, 3.486, 22.913], [0.854, 8.736, 24.725], [6.737, 5.013, 19.094], [10.208, -0.016, 24.305], [9.153, 0.047, 15.244], [2.939, 7.029, 18.87], [2.292, 8.734, 23.198], [2.715, 3.376, 18.956], [8.913, 5.236, 24.68], [10.322, 1.831, 20.675], [9.05, 3.438, 20.642], [7.794, 1.701, 21.09], [8.006, 0.198, 18.888], [5.389, 3.314, 19.13], [6.326, 6.406, 15.464], [3.885, 6.962, 20.644], [6.479, 1.655, 19.492], [8.955, 6.979, 22.721], [3.662, 8.732, 24.671], [8.956, -0.02, 22.722], [0.853, 1.736, 24.726], [1.557, 8.691, 18.912], [5.159, 8.49, 20.564], [9.712, 3.699, 17.318], [6.428, -0.013, 22.913], [3.702, 3.482, 22.715], [1.174, 3.485, 22.91], [4.955, 6.985, 24.3], [7.707, 4.985, 20.869], [7.543, 8.736, 23.206], [2.29, 1.736, 23.198], [7.879, 8.982, 20.926], [6.101, 1.735, 24.726], [5.033, 1.716, 20.945], [10.327, 4.284, 19.419], [6.152, 1.629, 17.354], [4.955, -0.016, 24.298], [10.208, 3.484, 24.304], [1.328, 1.515, 19.316], [2.534, 1.761, 21.053], [1.177, 6.984, 22.912], [6.428, 6.986, 22.915], [3.905, 3.473, 20.618], [4.955, 3.484, 24.299], [6.102, 5.234, 24.727], [5.655, 3.355, 15.246], [6.722, 8.882, 19.307], [4.403, 3.771, 12.621], [7.542, 1.736, 23.205], [3.66, 1.733, 24.669], [3.662, 5.236, 24.67], [0.855, 5.234, 24.725], [10.207, 6.984, 24.304], [2.734, 0.051, 19.037], [0.15, 8.636, 15.511], [3.704, 6.98, 22.714], [7.974, 3.164, 18.92], [0.304, 10.095, 19.696], [8.952, 3.483, 22.722], [7.542, 5.236, 23.207], [6.102, 8.737, 24.726], [3.95, -0.092, 20.614], [1.135, 6.961, 15.482], [8.218, 5.196, 17.418], [7.948, 6.242, 11.854], [7.791, 7.144, 16.465], [4.254, 3.348, 17.08], [7.537, 0.518, 16.482], [5.304, 0.983, 12.639], [1.405, 5.434, 13.13], [3.285, 1.916, 16.735], [6.108, 0.269, 14.962], [0.147, 2.034, 17.809], [8.396, 2.33, 16.061], [3.374, 4.576, 15.348], [9.2, 8.098, 17.268], [9.69, 2.011, 14.337], [5.12, 4.952, 17.399], [1.409, 5.51, 19.092], [1.407, 5.133, 15.104], [0.971, 4.83, 17.197], [1.02, 1.544, 13.903], [4.74, 9.045, 13.405], [5.05, 5.349, 20.39], [7.024, 4.904, 13.126], [1.218, 9.49, 14.095], [5.264, 4.878, 14.149], [5.446, -0.05, 19.214], [10.272, 3.766, 15.207], [0.393, 7.124, 19.324], [6.747, 7.0, 18.589]]}, "run_times": ["melt and quench of 2 cells with the learned potential PET-MAD, 64 runs (172 atoms): 4,223 to 6,069 s each on 4 vCPUs (AMD EPYC).", "r²SCAN relaxation, 127 runs (172 atoms): 439 to 5,403 s each on 16 vCPUs (AMD EPYC, Intel Xeon).", "HSE06 single point, 4 runs (172 atoms): 706 to 1,193 s each on 16 vCPUs (AMD EPYC, Intel Xeon)."]}